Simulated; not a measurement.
{"formula": "CuAg14In", "space_group": "Amm2", "property": "electric field gradients and quadrupole couplings", "method": {"name": "r²SCAN", "program": "dft", "known_error": "In our tests on 74 crystals, 83 quadrupole couplings of various elements lay typically 10% from the measured ones, and within 25% four times in five, though small ones can be far off."}, "notes": ["The gradients are for atoms at rest. Vzz is the tensor's principal value of largest size. A coupling is the size of eQVzz/h, for the isotope's tabulated quadrupole moment Q (Stone, IAEA, INDC(NDS)-0833, 2021). A site's number counts its element's sites in the structure's order.", "Spin–orbit coupling is left out, which can move the gradients at and beside In. In our tests it moved some heavy elements' by next to nothing, and Bi's in Bi₂Se₃ by over half."], "caution": "Some of these results are doubtful; see the notes after them.", "values": {"sites": {"Cu": {"Vzz_1e21_V_per_m2": 0.92, "asymmetry": 0.84, "Vzz_axis": "along b (towards a neighbouring In)", "isotope": "63Cu", "quadrupole_coupling_size_MHz": 4.92, "highest_NQR_line_MHz": 2.73}, "Ag1": {"Vzz_1e21_V_per_m2": -0.69, "asymmetry": 0.38}, "Ag2": {"Vzz_1e21_V_per_m2": 0.3, "asymmetry": 0.47}, "Ag3": {"Vzz_1e21_V_per_m2": null}, "Ag4": {"Vzz_1e21_V_per_m2": -0.67, "asymmetry": 0.56}, "Ag5": {"Vzz_1e21_V_per_m2": -1.33, "asymmetry": 0.59}, "Ag6": {"Vzz_1e21_V_per_m2": null}, "Ag7": {"Vzz_1e21_V_per_m2": null}, "In": {"Vzz_1e21_V_per_m2": 1.29, "asymmetry": 0.52, "isotope": "115In", "quadrupole_coupling_size_MHz": 24.1, "highest_NQR_line_MHz": 3.92}}}, "structure": {"cell": {"a": 9.463, "b": 5.776, "c": 10.073}, "sites": [["Cu", "2a", 0, 0, 0], ["Ag", "2b", 0.5, 0, 0.1668], ["Ag", "2b", 0.5, 0, 0.668], ["Ag", "4c", 0.2461, 0, 0.8354], ["Ag", "4c", 0.2534, 0, 0.3324], ["Ag", "4d", 0, 0.2482, 0.2485], ["Ag", "4e", 0.5, 0.249, 0.9181], ["Ag", "8f", 0.2479, 0.2465, 0.083], ["In", "2a", 0, 0, 0.4979]], "relaxed_in": "r²SCAN", "starting_structure": "a calculated one from the Alexandria database"}, "ground_state": {"method": "r²SCAN", "program": "dft", "energy_above_hull_meV_per_atom": 25, "magnetic_order": "none"}, "notes_on_the_results": {"notes": ["In 10²¹ V/m², Vzz comes out as +0.22 (asymmetry 0.24) at Ag3, −0.2 (asymmetry 0.67) at Ag6 and −0.64 (asymmetry 0.61) at Ag7. That isn't given as a value, since it changes much with the k-points.", "At Cu, a coarser mesh of k-points changes the gradient by 17%.", "By Löwdin's projections, Cu's d orbitals hold 9.84 electrons, and dxy + dx²−y² − (dxz + dyz)/2 − dz² is +0.03, with z along the axis of Vzz. These counts move charge from anions to cations, so they compare only between sites with like neighbours, and to about 0.03 electron. A positive imbalance makes Vzz more positive, but uneven p orbitals, which aren't counted, often outweigh it.", "At Ag1, Ag2, Ag4, Ag5 and In, a coarser mesh of k-points may change the gradient by up to a quarter, or by 0.04 × 10²¹ V/m² where it is small.", "Where the asymmetry is near 1, Vzz's sign and axis say little."]}, "run_times": {"this_property": ["r²SCAN single point with electric field gradients, 2 runs (16 atoms): 17 s (400 k-points) and 84 s (847 k-points) on 16 vCPUs.", "r²SCAN single point (16 atoms, 864 k-points): 3.1 min on 16 vCPUs (Intel Xeon).", "Together these used 76 vCPU-minutes."]}}